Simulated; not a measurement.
{"formula": "LaAu2O4", "space_group": "C2/c", "property": "electric field gradients and quadrupole couplings", "method": {"name": "r²SCAN", "program": "dft", "known_error": "These runs use the DFT code's usual PAW data, as the ground state did."}, "notes": ["The gradients are for atoms at rest. Vzz is the tensor's principal value of largest size. A coupling is the size of eQVzz/h, for the isotope's tabulated quadrupole moment Q (Stone, IAEA, INDC(NDS)-0833, 2021). A site's number counts its element's sites in the structure's order.", "Spin–orbit coupling is left out, which can move the gradients at and beside Au. In our tests it moved some heavy elements' by next to nothing, and Bi's in Bi₂Se₃ by over half.", "The gradients are those of the magnetic state, whose order, uneven filling of the orbitals or slight distortion can give a site a gradient or an asymmetry that the structure's symmetry forbids. Where it makes a site's atoms differ, the largest is given. An NQR line leaves out the hyperfine field of that order, which would split it.", "The remaining notes are on the crystal's structure and ground state.", "r²SCAN can choose the wrong magnetic order, or give one to a crystal that really has none."], "caution": "Some of these results are doubtful; see the notes after them.", "structure": {"cell": {"a": 8.596, "b": 10.336, "c": 6.106, "beta": 133.32}, "sites": [["La", "4e", 0, 0.3755, 0.25], ["Au", "4a", 0, 0, 0], ["Au", "4c", 0.25, 0.25, 0], ["O", "8f", 0.1666, 0.1796, 0.2147], ["O", "8f", 0.1952, 0.4239, 0.0872]], "relaxed_in": "r²SCAN", "starting_structure": "a guess, made by putting other elements into another crystal's structure, and relaxing or resizing it with learned potentials"}, "values": {"sites": {"La": {"Vzz_1e21_V_per_m2": -1.85, "asymmetry": 0.48, "isotope": "139La", "quadrupole_coupling_size_MHz": 9.24, "highest_NQR_line_MHz": 1.93}, "Au1": {"Vzz_1e21_V_per_m2": 18.5, "asymmetry": 0.51, "Vzz_axis": "at 89° to its shortest bond (to O)", "isotope": "197Au", "quadrupole_coupling_size_MHz": 244, "highest_NQR_line_MHz": 127}, "Au2": {"Vzz_1e21_V_per_m2": 11.3, "asymmetry": 0.92, "Vzz_axis": "at 90° to its shortest bond (to O)", "isotope": "197Au", "quadrupole_coupling_size_MHz": 149, "highest_NQR_line_MHz": 84.5}, "O1": {"Vzz_1e21_V_per_m2": -10.9, "asymmetry": 0.9, "isotope": "17O", "quadrupole_coupling_size_MHz": 6.77, "highest_NQR_line_MHz": 1.82}, "O2": {"Vzz_1e21_V_per_m2": -11.1, "asymmetry": 0.85, "isotope": "17O", "quadrupole_coupling_size_MHz": 6.87, "highest_NQR_line_MHz": 1.86}}}, "ground_state": {"method": "r²SCAN", "program": "dft", "energy_above_hull_meV_per_atom": 56, "magnetic_order": "antiferromagnetic"}, "notes_on_the_results": {"notes": ["By Löwdin's projections in the DFT code, Au1's d orbitals hold 9.33 electrons, and dxy + dx²−y² − (dxz + dyz)/2 − dz² is −0.38, with z along the axis of Vzz; Au2's d orbitals hold 9.03 electrons, and dxy + dx²−y² − (dxz + dyz)/2 − dz² is −0.65, with z along the axis of Vzz. These counts move charge from anions to cations, so they compare only between sites with like neighbours, and to about 0.03 electron. A positive imbalance makes Vzz more positive, but uneven p orbitals, which aren't counted, often outweigh it.", "The gradient at Au1 and Au2 is less sure than the known error says. Those of linear gold(I) were 11 to 38% too small, and those of square-planar gold(III) up to 1.9 mm/s off, most of all where the measured one is near zero.", "Where the asymmetry is near 1, Vzz's sign and axis say little.", "The remaining notes are on the crystal's structure and ground state.", "Without a U, the gap in r²SCAN of a compound with moments on an open d shell can be several times too narrow."]}, "run_times": {"this_property": ["r²SCAN single point with electric field gradients (14 atoms, 192 k-points, spin-polarised): 1.9 min on 4 vCPUs (Intel Xeon).", "r²SCAN single point (14 atoms, 192 k-points, spin-polarised): 44 s on 16 vCPUs (AMD EPYC).", "Together these used 19 vCPU-minutes."]}}